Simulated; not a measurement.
{"property": "core-level binding energies and their shifts (XPS)", "surface": "α-cristobalite SiO₂(101) with 4.9 single silanols per nm²", "species": "What this step leaves on the surface.", "step": "Co-reactant's ligand exchange, on α-cristobalite SiO₂(101) with 4.9 single silanols per nm²: first HfI₄ binds at O–H and loses I as HI; and in this step H₂O replaces the grafted group's I with OH, releasing HI", "equation": "O–HfI₃* + H₂O → O–HfI₂(OH)* + HI", "notation": "A star marks what is bound to the surface. The atoms before a grafted atom count the surface's hydrogens that its ligands have taken, and it may be bonded to more.", "molecules": ["HfI₄, hafnium tetraiodide", "H₂O, water", "HI, hydrogen iodide"], "structure_from": "r²SCAN+rVV10 in our DFT code relaxed it, after a search with a learned potential. In that functional the step's energy is +0.06 eV, where a negative one is downhill. That doesn't show that the step occurs, and the product may have lower forms.", "series": ["Core levels after a step on several surfaces: first HfI₄ binds at X–H and loses I as HI; and in this step H₂O replaces the grafted group's I with OH, releasing HI, changing the surface", "Core levels after a step on α-cristobalite SiO₂(101) with 4.9 single silanols per nm²: first MI₄ binds at O–H and loses I as HI; and in this step H₂O replaces the grafted group's I with OH, releasing HI, changing the central atom M", "Core levels after a step on α-cristobalite SiO₂(101) with 4.9 single silanols per nm²: first HfL₄ binds at O–H and loses L as HL; and in this step H₂O replaces the grafted group's L with OH, releasing HL, changing the ligand L", "Core levels after a step on α-cristobalite SiO₂(101) with 4.9 single silanols per nm²: first HfI₄ binds at O–H and loses I as HI; and in this step HY replaces the grafted group's I with Y, releasing HI, changing the molecule HY"], "slab": "The slab was cut from the bulk crystal, with two sheets of tetrahedra. Its lowest layers are held at the bulk's places, and their cut bonds are capped with H. Its top was annealed with the learned potential PET-MAD-S 1.6, and r²SCAN+rVV10 then chose among several forms. Here its cell has 65 O, 32 Si, 16 H, Hf and 2 I in all, on 1.63 nm², which makes 0.61 of the added species per nm².", "definition": "A binding energy is the energy that takes one electron out of that atom's core shell, with the other electrons relaxed and the nuclei held, as in the main line of an X-ray photoelectron spectrum (XPS). It counts from the clean face's vacuum level, with the substrate's own lines held where they are on the clean face, as spectra are aligned in practice. A measured spectrum counts from the sample's Fermi level, and so lies several eV lower, so it's the distances between the lines here, the substrate's included, that compare with one. A shift is this line less the other, so that a positive one is a higher binding energy. Its initial-state part is the change in the depth of the shell's Kohn–Sham level without a hole, and its final-state part is the rest, which is negative where the hole is better screened. Satellites, multiplets and vibrations are left out.", "method": "Plane-wave PAW DFT in VASP 6.6.1, in r²SCAN, HSE06 and PBEsol, all on that one structure, with a cutoff of 450 eV, real-space projectors, Gaussian smearing of 0.05 eV, the Γ point, and the Coulomb kernel cut off across the vacuum. The PAW files are O, Si_GW, H, Hf_sv_GW and I. Each energy is the difference of two self-consistent total energies, with and without the hole (ΔSCF). The hole is spherical and has no spin, and the rest of the core is frozen. The runs have no spin. The electron leaves the slab. Our own classical correction turns the thin slab, with a hole in every cell, into a thick solid with one hole. It treats the hole as a charge in a layered dielectric (after Komsa and Pasquarello, Phys. Rev. Lett. 110, 095505, 2013), whose permittivity is the slab's own answer to a field in r²SCAN. With a hole the bands' fillings are held, with few or no empty bands, so VASP's warnings of too few bands and of their order are expected. The energy is minimised until a step gains under 3 meV, or for at most 16 steps (twice, if those still gain over 30), in PBEsol from the ground state's orbitals, and then in each other functional from the last one's. That aims at the state which grows out of the ground state, though where the hole pulls an empty level down, electrons can drift into it. Charges are Bader's, from critic2, and count the hole's own. They're only a rough guide to a shift, since a hole makes its atom's basin swell, and the border between two atoms of one element moves easily. So a species' gain of Bader electrons overstates what the hole draws from the slab, most of all where its atom is bonded to the surface. A bond here is a distance within about 0.4 Å of the sum of two covalent radii.", "scale": "The calculation gives only differences, so each functional is made to match one measured line of each element, which no shift depends on: Hf 4f7/2 at 14.2 eV from the Fermi level in hafnium (as given by the X-Ray Data Booklet), with HSE06 made to match r²SCAN on HfCl4 gas instead; I 3d5/2 at 627.56 eV in HI gas (as given by Beach, 1985); O 1s at 539.9 eV in H2O gas (as given by Ozaki et al., 2016); Si 2p3/2 at 107.1 eV in SiH4 gas (our estimate from the 107.3 eV that Ozaki et al., 2016 give for Si 2p, which we take for the doublet's centre). ", "known_errors": "Our lab check was on OH, water and small molecules on oxides, half of them on TiO₂. r²SCAN missed 14 measured shifts between two lines of one element in one sample by 0.30 eV on average, or 11% of their mean size (HSE06 by 0.31 eV and PBEsol by 0.29 eV), and by 1.1 at most, and had the right sign in 14 of the 14 of 0.2 eV or more. It missed 4 distances between lines of unlike elements by 0.34 eV on average, or 0.16% (HSE06 by 0.26 eV and PBEsol by 0.53 eV), and by 0.5 at most. That met our own marks. It had no case like this one, with such a species on this sort of substrate, so these values' errors may be larger. A transition metal's own line in a compound is less sure: r²SCAN missed 6 measured shifts of Ti, Cr, Fe and Co between gases by 0.45 eV on average, or 18% (HSE06 by 0.30 eV). The scale of Hf is set in a metallic crystal, and carries over to other materials less well. On such scales r²SCAN's binding energies of gases were off from measurements by -0.1 to +0.1 eV for Sn, -1.2 to -0.3 eV for Ti, -1.1 to -0.3 eV for Cr, +0.3 to +0.4 eV for Fe and +0.2 to +0.9 eV for Co (at most 0.3%), and no other element was tested. A distance between such a line and another element's has that error too, and shifts between like compounds should be surer. On the molecules by which we chose the PAW files, r²SCAN's shifts differed on average from those of all-electron PySCF, whose whole core relaxes, by 0.04 eV for Hf (2%; 3 molecules; 0.25 eV in the final-state part alone), 0.05 eV for I (1%; 3 molecules; 0.32 eV in the final-state part alone), 0.03 eV for O (2%; 8 molecules; 0.05 eV in the final-state part alone) and 0.18 eV for Si (7%; 6 molecules; 0.11 eV in the final-state part alone). In tests on a few insulators and semiconductors, a line moved by 0.03 eV on average and 0.16 at most with the holes twice as far apart, at the same coverage (21 holes, in PBEsol); by 0.03 eV on average and 0.10 at most with a thicker slab (9 holes, in PBEsol); by 0.01 eV on average and 0.08 at most with a finer k-mesh (15 holes, in PBEsol); by 0.03 eV on average and 0.13 at most with a cutoff of 600 eV and exact projectors (9 holes, in r²SCAN). Between our thin slabs of one compound, the distance of the substrate's own lines from each other varies by up to about 0.4 eV (0.7 in SrTiO₃). No shift of a surface species from a free molecule was checked against measurements, and such a one also has the error of the face's vacuum level. The lines are for this coverage, and include the field of the species in the other cells. In three PBEsol tests outside metals, a quarter of the coverage moved a line by 0.14 to 0.37 eV, or 14 to 27% of the species' change to the vacuum level. A line also depends on its structure: bonds 0.02 Å shorter moved one molecule's Hf 4f by 0.22 eV.", "substrate": {"about": "Its own lines are of a hole on one atom near the clean slab's middle, which is only 4 Å under its outermost atoms, moved by their initial-state shifts to the mean of that element's atoms there.", "binding_energy_eV": {"Si 2p3/2": {"r²SCAN": 108.64, "HSE06": 108.69, "PBEsol": 108.4}, "O 1s": {"r²SCAN": 537.97, "HSE06": 537.95, "PBEsol": 537.94}}, "electronic_permittivity_in_the_slab's_middle_in_r²SCAN": 2.2, "change_of_the_vacuum_level_from_the_clean_face's_in_r²SCAN_eV": 0.19}, "lines": [{"line": "Hf 4f7/2", "atom": "Hf1", "which_is": "Hf in HHfI2O, bonded to O and 2 I, and to 2 O of the surface", "atoms_like_it_with_itself": 1, "bond_lengths_ang": {"O": [1.97], "I": [2.72, 2.79], "surface O": [1.92, 2.31]}, "height_over_the_clean_face's_outermost_heavy_atom_ang": 1.2, "binding_energy_eV": {"r²SCAN": 22.93, "HSE06": 22.97, "PBEsol": 22.55}, "shifts": [{"from": "free HfI4's Hf bonded to 4 I", "eV": {"r²SCAN": -0.36, "HSE06": -0.37, "PBEsol": -0.41}, "initial-state_part_in_r²SCAN_eV": -0.38, "final-state_part_in_r²SCAN_eV": 0.02}], "in_r²SCAN": {"bader_charge_without_and_with_the_hole_e": [2.39, 2.35], "species'_gain_of_bader_electrons_with_the_hole": 0.28, "correction_for_the_hole's_images_already_included_eV": 2.24}}, {"line": "I 3d5/2", "atom": "I2", "which_is": "I in HHfI2O, bonded to Hf", "atoms_like_it_with_itself": 2, "bond_lengths_ang": {"Hf": [2.72]}, "height_over_the_clean_face's_outermost_heavy_atom_ang": 3.2, "binding_energy_eV": {"r²SCAN": 625.32, "HSE06": 625.37, "PBEsol": 625.37}, "shifts": [{"from": "free HfI4's I bonded to Hf", "eV": {"r²SCAN": -0.98, "HSE06": -0.97, "PBEsol": -0.95}, "initial-state_part_in_r²SCAN_eV": -0.66, "final-state_part_in_r²SCAN_eV": -0.32}], "in_r²SCAN": {"bader_charge_without_and_with_the_hole_e": [-0.56, 0.15], "species'_gain_of_bader_electrons_with_the_hole": 0.14, "range_of_the_like_atoms'_initial-state_shifts_from_this_one_eV": [0.0, 0.14], "correction_for_the_hole's_images_already_included_eV": 2.32}}, {"line": "O 1s", "atom": "O3", "which_is": "O in HHfI2O, bonded to H and Hf", "atoms_like_it_with_itself": 1, "bond_lengths_ang": {"H": [0.96], "Hf": [1.97]}, "hydrogen_bonds": ["accepted from O, 1.83 Å from the H"], "height_over_the_clean_face's_outermost_heavy_atom_ang": 1.5, "binding_energy_eV": {"r²SCAN": 537.86, "HSE06": 537.85, "PBEsol": 537.87}, "shifts": [{"from": "the substrate's own line", "eV": {"r²SCAN": -0.11, "HSE06": -0.1, "PBEsol": -0.07}, "initial-state_part_in_r²SCAN_eV": 0.14, "final-state_part_in_r²SCAN_eV": -0.25}, {"from": "free H2O's O bonded to 2 H", "eV": {"r²SCAN": -2.04, "HSE06": -2.05, "PBEsol": -2.03}, "initial-state_part_in_r²SCAN_eV": 0.72, "final-state_part_in_r²SCAN_eV": -2.76}], "in_r²SCAN": {"bader_charge_without_and_with_the_hole_e": [-1.28, -0.79], "species'_gain_of_bader_electrons_with_the_hole": 0.15, "correction_for_the_hole's_images_already_included_eV": 2.23}}, {"line": "O 1s", "atom": "O4", "which_is": "surface O bonded to H and Si, and to Hf of the species", "atoms_like_it_with_itself": 1, "bond_lengths_ang": {"H": [0.98], "Si": [1.68], "species Hf": [2.31]}, "hydrogen_bonds": ["donated to O, 2.12 Å from the H"], "height_over_the_clean_face's_outermost_heavy_atom_ang": -0.1, "binding_energy_eV": {"r²SCAN": 539.38, "HSE06": 539.39, "PBEsol": 539.26}, "shifts": [{"from": "the substrate's own line", "eV": {"r²SCAN": 1.4, "HSE06": 1.44, "PBEsol": 1.32}, "initial-state_part_in_r²SCAN_eV": 1.41, "final-state_part_in_r²SCAN_eV": -0.01}], "in_r²SCAN": {"bader_charge_without_and_with_the_hole_e": [-1.48, -0.9], "correction_for_the_hole's_images_already_included_eV": 2.09}}, {"line": "O 1s", "atom": "O5", "which_is": "surface O bonded to Si, and to Hf of the species", "atoms_like_it_with_itself": 1, "bond_lengths_ang": {"Si": [1.62], "species Hf": [1.92]}, "height_over_the_clean_face's_outermost_heavy_atom_ang": -0.3, "binding_energy_eV": {"r²SCAN": 537.23, "HSE06": 537.22, "PBEsol": 537.25}, "shifts": [{"from": "the substrate's own line", "eV": {"r²SCAN": -0.74, "HSE06": -0.73, "PBEsol": -0.69}, "initial-state_part_in_r²SCAN_eV": 0.03, "final-state_part_in_r²SCAN_eV": -0.77}], "in_r²SCAN": {"bader_charge_without_and_with_the_hole_e": [-1.42, -0.82], "correction_for_the_hole's_images_already_included_eV": 2.12}}], "agreement_of_the_functionals": {"shifts_whose_sign_they_agree_on": 5, "shifts_whose_sign_they_disagree_on": 0, "other_shifts_within_0.1_eV_of_zero_in_one_or_more": 1, "their_mean_span": "0.05 eV, or 5% of the shifts' mean size"}, "clean_face's_top_atoms'_binding_energies_in_r²SCAN_eV": ["O bonded to H and Si, 0.3 Å deep: 538.52", "O bonded to 2 Si, 1.3 Å deep: 538.13", "O bonded to 2 Si, 1.9 Å deep: 538.04", "O bonded to 2 Si, 2.9 Å deep: 537.98"], "structure": {"about": "In Å, with z along the outward normal. The atoms with lines are numbered, and the rest of the species and the slab's nearest atoms follow.", "cell_ang": [[12.857, 0.0, 0.0], [-2.052, 12.692, 0.0], [0.0, 0.0, 22.0]], "atoms": ["Hf1 0.00 0.00 0.00", "I2 -1.86 -0.29 1.97", "O3 0.80 -1.78 0.29", "O4 1.93 0.06 -1.27", "O5 -1.15 -0.03 -1.53", "I 0.94 2.51 0.77", "H 0.49 -2.33 1.02", "H 2.34 -0.83 -1.27", "Si -1.53 -0.65 -2.98", "Si 2.27 0.94 -2.67", "H 1.65 -2.84 -0.93", "H -1.16 3.31 -0.50", "O 2.49 -0.19 -3.79", "O -0.72 -2.04 -3.13", "O 0.94 1.78 -2.95", "O -1.05 0.43 -4.10", "O 2.31 -2.92 -1.64", "O -3.08 -1.01 -3.19", "O 3.54 1.91 -2.51", "Si -0.25 1.84 -4.06", "O 4.65 -1.37 -2.93", "O -1.87 3.59 -1.10", "Si 3.54 -1.39 -4.09"]}, "run_times": ["the ground state of a slab in VASP, in PBEsol and then r²SCAN and then HSE06, with its answer to a field (116 atoms): 2,639 s on 16 vCPUs (AMD EPYC).", "a core hole of a slab in VASP, in PBEsol and then r²SCAN and then HSE06, 5 runs (116 atoms): 867 to 1,175 s each on 16 vCPUs (AMD EPYC, Intel Xeon)."]}